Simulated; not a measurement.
{"formula": "Cu6Al", "space_group": "R-3", "property": "plasma frequency and Fermi velocity", "method": {"name": "r²SCAN", "program": "The DFT code and BoltzTraP2 26.3.1", "known_error": "In our tests on 28 metals, its plasma frequencies missed the measured ones by 13% in the median and were mostly too high, most of all in the magnets Fe and FeSn, at 1.7 and 2.6 times the measured."}, "notes": ["BoltzTraP2 interpolated the bands from 1246 irreducible k-points. The sums over the Fermi surface are at 300 K, without spin–orbit coupling. The plasma frequency is Drude's, unscreened. All electrons are taken to have one mean free path λ, which isn't calculated. Correlations that make electrons heavier are left out."], "values": {"plasma_frequency_eV": 7.92, "rms_fermi_velocity_1e5_m_per_s": 9.59, "resistivity_times_mean_free_path_1e-16_ohm_m2": 7.84, "lowest_plasma_frequency_eV": 7.69, "highest_plasma_frequency_eV": 8.03, "resistivity_times_mean_free_path_along_best_axis_1e-16_ohm_m2": 7.63, "resistivity_times_mean_free_path_along_worst_axis_1e-16_ohm_m2": 7.96}, "structure": {"cell": {"a": 10.684, "c": 2.529}, "sites": [["Cu", "18f", 0.0505, 0.241, 0.6392], ["Al", "3a", 0, 0, 0]], "relaxed_in": "r²SCAN", "starting_structure": "a calculated one from the Alexandria database"}, "ground_state": {"method": "r²SCAN", "program": "dft", "energy_above_hull_meV_per_atom": 73, "magnetic_order": "none"}, "notes_on_the_results": {"notes": ["The plasma frequency is 8.03 eV in the ab plane and 7.69 along c, with a root mean square of 7.92. On their own k-mesh, these sums have 0.31 states per eV and atom at the Fermi level.", "The resistivity times λ is 7.96 × 10⁻¹⁶ Ω m² in the ab plane and 7.63 along c, with a harmonic mean of 7.84."]}, "run_times": {"this_property": ["r²SCAN single point with band energies (7 atoms, 640 k-points, bands at 181 k-points): 22 s on 4 vCPUs (AMD EPYC).", "r²SCAN single point with band energies, 5 runs (7 atoms, 640 k-points): from 6 s (bands at 478 k-points) to 18 s (bands at 320 k-points) on 16 vCPUs, summing to 56 s.", "BoltzTraP2, band interpolation and Boltzmann transport, 3 runs (7 atoms, 5 bands): from 9 s (181 irreducible k-points) to 12 s (1,246 irreducible k-points) on 4 vCPUs (AMD EPYC), summing to 32 s.", "Together these used 19 vCPU-minutes."]}}